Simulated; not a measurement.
{"material": "monolayer HfSe₂ on PdBi₂", "family": "contacts to monolayer semiconductors", "design": {"channel": "HfSe2", "contact": "PdBi2", "face": null}, "system": "monolayer HfSe₂ on PdBi₂", "channel": "HfSe₂", "contact": "PdBi₂", "contact_structure": "β", "contact_face": "(001)", "method": "One unstrained sheet on a slab of the contact, relaxed in r²SCAN+rVV10 by our DFT code, with 0.1 eV of Gaussian smearing, from a structure that the learned potential PET-MAD had chosen and relaxed. The free sheet's HSE06 band edges, with spin–orbit shifts from r²SCAN in VASP, are placed by the electrostatic potential at the sheet's innermost atoms. The values are the cells' weighted mean.", "check_against_measurements": {"summary": "Against published spectra of 18 monolayers on clean conductors (such as those of Bruix et al.), hole barriers were 0.20 eV off (root mean square, and 0.64 at worst), and the change from one channel to another 0.13 eV off, while three monolayer transistors' electron barriers (Xing et al. and Liu et al.) were 0.16 to 0.63 eV under the calculated ones. The change from one contact to another is much less sure: in those spectra it was 0.23 eV off, no better than predicting no change (0.20), and in devices, mostly of thicker flakes that were calculated as one sheet, it was 0.34 eV off against 0.42, a gain that rests on one laboratory's series, with only 5 of 14 large calculated changes measured at half their size or more. One more measured contact gave no result, as its relaxation didn't settle. A later comparison, with one spectrum each of MoSSe, WSSe, PtTe₂, phosphorene, arsenene and PbI₂ (such as that of Sakano et al.), was worse: their hole barriers were 0.38 eV off (0.73 for phosphorene), and a change of channel 0.41 eV, against 0.73 for predicting none. Beyond those, only the dichalcogenides of Mo and W, PtSe₂, InSe and GaSe were compared. The other properties, the metallic compounds and most of the other contacts weren't.", "properties": {"electron barrier": {"bar": "missed, with an error of 0.23 eV in a change of contact in spectra, against 0.20 for predicting no change, though it met the bar in devices and, over all the spectra, for a change of channel", "least_change_taken_as_resolved": "0.45 eV"}, "hole barrier": {"bar": "missed, with an error of 0.23 eV in a change of contact in spectra, against 0.20 for predicting no change, though it met the bar in devices and, over all the spectra, for a change of channel", "least_change_taken_as_resolved": "0.45 eV"}}, "failed": {"a barrier's change between two contacts, against spectra": "an error in a change of 0.23 eV, against a bar of 0.40 and 0.20 for predicting no change, though it beat that against devices"}}, "limits": "This is an ideal, clean and static contact to an undoped sheet, unlike a metal that is evaporated straight onto one. The free sheet's edges are moved rigidly, which leaves out the contact's screening of the gap and the mixing of their states. Barriers read from transistors can be far lower. Only pure Fe, Co and Ni have spin, and no charge density wave is looked for, though a contact's free top layer can relax into one. The sheet can shift one thin slab's work function by up to about 0.3 eV.", "definitions": "The electron barrier is the sheet's conduction edge less the Fermi level, and the hole barrier the Fermi level less its valence edge. The spacing is between the two facing planes of atoms. The work of separation parts the two without letting either relax.", "free_sheet": {"structure": "1T", "lattice_A": [3.754, 3.754], "ionisation_energy_eV": 5.908, "electron_affinity_eV": 4.772}, "values": {"electron_barrier_eV": 0.204, "hole_barrier_eV": 0.932, "work_function_of_slab_underside_eV": 3.773, "vacuum_level_change_on_adding_sheet_eV": 1.141, "rigid_work_of_separation_J_per_m2": 0.395, "spacing_between_outer_planes_A": 3.318}, "cells": [{"contact_thickness": "2 layers", "contact_strains": [0.0223, -0.0163], "area_A2": 170.91, "weight": 1, "values": {"electron_barrier_eV": 0.204, "hole_barrier_eV": 0.932, "work_function_of_slab_underside_eV": 3.773, "vacuum_level_change_on_adding_sheet_eV": 1.141, "rigid_work_of_separation_J_per_m2": 0.395, "spacing_between_outer_planes_A": 3.318}, "largest_force_eV_per_A": 0.033, "structure_from_learned_potential": {"cell_A": [[-1.877, 9.754, 0.0], [-16.895, -3.251, 0.0], [0.0, 0.0, 30.609]], "symbols": ["Hf", "Se", "Se", "Hf", "Se", "Se", "Hf", "Se", "Se", "Hf", "Se", "Se", "Hf", "Se", "Se", "Hf", "Se", "Se", "Hf", "Se", "Se", "Hf", "Se", "Se", "Hf", "Se", "Se", "Hf", "Se", "Se", "Hf", "Se", "Se", "Hf", "Se", "Se", "Hf", "Se", "Se", "Hf", "Se", "Se", "Bi", "Bi", "Bi", "Bi", "Bi", "Bi", "Bi", "Bi", "Bi", "Bi", "Bi", "Bi", "Bi", "Bi", "Bi", "Pd", "Pd", "Pd", "Pd", "Pd", "Pd", "Pd", "Pd", "Pd", "Pd", "Pd", "Pd", "Pd", "Pd", "Pd", "Bi", "Bi", "Bi", "Bi", "Bi", "Bi", "Bi", "Bi", "Bi", "Bi", "Bi", "Bi", "Bi", "Bi", "Bi", "Bi", "Bi", "Bi", "Bi", "Bi", "Bi", "Bi", "Bi", "Bi", "Bi", "Bi", "Bi", "Bi", "Bi", "Bi", "Pd", "Pd", "Pd", "Pd", "Pd", "Pd", "Pd", "Pd", "Pd", "Pd", "Pd", "Pd", "Pd", "Pd", "Pd", "Bi", "Bi", "Bi", "Bi", "Bi", "Bi", "Bi", "Bi", "Bi", "Bi", "Bi", "Bi", "Bi", "Bi", "Bi"], "positions_A": [[-31.825, 2.23, 22.042], [-31.806, 4.406, 23.569], [-29.967, 3.302, 20.429], [-33.7, 5.482, 22.046], [-33.687, 7.649, 23.594], [-31.832, 6.564, 20.449], [-28.074, 2.238, 22.002], [-28.064, 4.409, 23.536], [-26.199, 3.32, 20.416], [-29.947, 5.482, 22.0], [-29.933, 7.645, 23.554], [-28.071, 6.578, 20.41], [-31.823, 8.73, 22.036], [-31.81, 10.907, 23.566], [-29.958, 9.813, 20.445], [-24.32, 2.25, 22.013], [-24.333, 4.418, 23.549], [-22.431, 3.332, 20.459], [-26.197, 5.496, 21.986], [-26.2, 7.652, 23.548], [-24.302, 6.595, 20.426], [-28.069, 8.741, 22.007], [-28.074, 10.91, 23.546], [-26.184, 9.836, 20.443], [-20.563, 2.247, 22.06], [-20.579, 4.422, 23.59], [-18.686, 3.322, 20.502], [-22.444, 5.502, 22.023], [-22.453, 7.66, 23.581], [-20.551, 6.587, 20.468], [-24.318, 8.75, 22.028], [-24.336, 10.916, 23.575], [-22.422, 9.844, 20.487], [-16.806, 2.233, 22.073], [-16.802, 4.412, 23.6], [-14.946, 3.302, 20.489], [-18.687, 5.492, 22.059], [-18.679, 7.661, 23.598], [-16.815, 6.56, 20.47], [-20.562, 8.742, 22.061], [-20.568, 10.912, 23.609], [-18.681, 9.826, 20.496], [-14.765, 3.953, 17.087], [-11.385, 4.586, 17.13], [-8.02, 5.221, 17.154], [-4.63, 5.876, 17.115], [-1.248, 6.541, 17.088], [-14.148, 0.678, 17.117], [-10.759, 1.315, 17.162], [-7.391, 1.95, 17.148], [-4.012, 2.599, 17.107], [-0.638, 3.265, 17.1], [-13.508, -2.545, 17.145], [-10.12, -1.918, 17.171], [-6.767, -1.285, 17.171], [-3.388, -0.64, 17.154], [-0.002, 0.033, 17.158], [-16.134, 1.964, 15.392], [-12.727, 2.611, 15.426], [-9.387, 3.26, 15.442], [-6.047, 3.911, 15.44], [-2.643, 4.56, 15.395], [-15.526, -1.301, 15.409], [-12.109, -0.621, 15.436], [-8.771, 0.006, 15.441], [-5.402, 0.621, 15.434], [-1.998, 1.269, 15.417], [-16.782, 5.293, 15.418], [-13.365, 5.939, 15.431], [-9.999, 6.546, 15.442], [-6.659, 7.176, 15.445], [-3.261, 7.863, 15.415], [-14.754, 3.955, 13.7], [-11.38, 4.591, 13.69], [-8.022, 5.219, 13.682], [-4.649, 5.872, 13.69], [-1.254, 6.541, 13.685], [-14.132, 0.678, 13.678], [-10.753, 1.328, 13.67], [-7.398, 1.957, 13.685], [-4.028, 2.597, 13.692], [-0.637, 3.263, 13.672], [-13.504, -2.549, 13.672], [-10.123, -1.91, 13.668], [-6.768, -1.288, 13.669], [-3.396, -0.646, 13.668], [-0.006, 0.028, 13.648], [-13.391, 5.853, 10.461], [-10.012, 6.503, 10.461], [-6.633, 7.153, 10.461], [-3.254, 7.804, 10.461], [-16.77, 5.202, 10.461], [-12.765, 2.601, 10.461], [-9.386, 3.252, 10.461], [-6.007, 3.902, 10.461], [-2.628, 4.552, 10.461], [-16.144, 1.951, 10.461], [-12.139, -0.65, 10.461], [-8.76, 0.0, 10.461], [-5.381, 0.65, 10.461], [-2.002, 1.301, 10.461], [-15.518, -1.301, 10.461], [-14.768, 3.902, 8.717], [-11.389, 4.552, 8.717], [-8.009, 5.202, 8.717], [-4.63, 5.853, 8.717], [-1.252, 6.503, 8.717], [-14.142, 0.65, 8.717], [-10.763, 1.301, 8.717], [-7.384, 1.951, 8.717], [-4.005, 2.601, 8.717], [-0.626, 3.252, 8.717], [-13.516, -2.601, 8.717], [-10.137, -1.951, 8.717], [-6.758, -1.301, 8.717], [-3.379, -0.65, 8.717], [0.0, 0.0, 8.717], [-13.391, 5.853, 7.0], [-10.012, 6.503, 7.0], [-6.633, 7.153, 7.0], [-3.254, 7.804, 7.0], [-16.77, 5.202, 7.0], [-12.765, 2.601, 7.0], [-9.386, 3.252, 7.0], [-6.007, 3.902, 7.0], [-2.628, 4.552, 7.0], [-16.144, 1.951, 7.0], [-12.139, -0.65, 7.0], [-8.76, 0.0, 7.0], [-5.381, 0.65, 7.0], [-2.002, 1.301, 7.0], [-15.518, -1.301, 7.0]]}, "structure_after_dft": {"cell_A": [[-1.877, 9.754, 0.0], [-16.895, -3.251, 0.0], [0.0, 0.0, 30.609]], "symbols": ["Hf", "Se", "Se", "Hf", "Se", "Se", "Hf", "Se", "Se", "Hf", "Se", "Se", "Hf", "Se", "Se", "Hf", "Se", "Se", "Hf", "Se", "Se", "Hf", "Se", "Se", "Hf", "Se", "Se", "Hf", "Se", "Se", "Hf", "Se", "Se", "Hf", "Se", "Se", "Hf", "Se", "Se", "Hf", "Se", "Se", "Bi", "Bi", "Bi", "Bi", "Bi", "Bi", "Bi", "Bi", "Bi", "Bi", "Bi", "Bi", "Bi", "Bi", "Bi", "Pd", "Pd", "Pd", "Pd", "Pd", "Pd", "Pd", "Pd", "Pd", "Pd", "Pd", "Pd", "Pd", "Pd", "Pd", "Bi", "Bi", "Bi", "Bi", "Bi", "Bi", "Bi", "Bi", "Bi", "Bi", "Bi", "Bi", "Bi", "Bi", "Bi", "Bi", "Bi", "Bi", "Bi", "Bi", "Bi", "Bi", "Bi", "Bi", "Bi", "Bi", "Bi", "Bi", "Bi", "Bi", "Pd", "Pd", "Pd", "Pd", "Pd", "Pd", "Pd", "Pd", "Pd", "Pd", "Pd", "Pd", "Pd", "Pd", "Pd", "Bi", "Bi", "Bi", "Bi", "Bi", "Bi", "Bi", "Bi", "Bi", "Bi", "Bi", "Bi", "Bi", "Bi", "Bi"], "positions_A": [[-31.821, 2.234, 21.96], [-31.805, 4.404, 23.5], [-29.96, 3.304, 20.351], [-33.69, 5.486, 21.966], [-33.686, 7.652, 23.521], [-31.823, 6.564, 20.368], [-28.068, 2.235, 21.928], [-28.064, 4.403, 23.475], [-26.196, 3.32, 20.346], [-29.934, 5.481, 21.928], [-29.934, 7.644, 23.485], [-28.062, 6.573, 20.336], [-31.818, 8.732, 21.954], [-31.813, 10.906, 23.494], [-29.953, 9.809, 20.361], [-24.32, 2.247, 21.947], [-24.33, 4.415, 23.491], [-22.436, 3.336, 20.387], [-26.188, 5.493, 21.921], [-26.199, 7.652, 23.484], [-24.301, 6.593, 20.354], [-28.064, 8.736, 21.93], [-28.077, 10.905, 23.481], [-26.183, 9.837, 20.365], [-20.568, 2.25, 21.992], [-20.575, 4.424, 23.526], [-18.69, 3.326, 20.422], [-22.44, 5.504, 21.959], [-22.45, 7.665, 23.514], [-20.553, 6.59, 20.39], [-24.314, 8.748, 21.951], [-24.337, 10.912, 23.511], [-22.423, 9.85, 20.403], [-16.807, 2.238, 21.995], [-16.802, 4.416, 23.528], [-14.943, 3.305, 20.4], [-18.684, 5.499, 21.984], [-18.677, 7.666, 23.527], [-16.814, 6.568, 20.387], [-20.558, 8.748, 21.981], [-20.568, 10.912, 23.539], [-18.678, 9.833, 20.41], [-14.756, 3.946, 17.012], [-11.395, 4.587, 17.065], [-8.026, 5.223, 17.072], [-4.635, 5.86, 17.049], [-1.244, 6.54, 17.015], [-14.143, 0.671, 17.059], [-10.742, 1.31, 17.073], [-7.369, 1.946, 17.07], [-4.02, 2.586, 17.028], [-0.639, 3.238, 17.019], [-13.483, -2.567, 17.09], [-10.117, -1.911, 17.085], [-6.766, -1.301, 17.094], [-3.414, -0.656, 17.099], [-0.005, 0.018, 17.064], [-16.149, 1.943, 15.308], [-12.72, 2.604, 15.334], [-9.384, 3.26, 15.345], [-6.052, 3.914, 15.326], [-2.629, 4.568, 15.305], [-15.466, -1.312, 15.327], [-12.148, -0.626, 15.335], [-8.732, 0.009, 15.327], [-5.403, 0.59, 15.321], [-2.039, 1.226, 15.317], [-16.76, 5.307, 15.311], [-13.351, 5.945, 15.318], [-10.02, 6.532, 15.329], [-6.634, 7.168, 15.333], [-3.299, 7.85, 15.323], [-14.75, 3.943, 13.624], [-11.386, 4.58, 13.597], [-8.024, 5.212, 13.599], [-4.638, 5.856, 13.6], [-1.244, 6.54, 13.61], [-14.138, 0.673, 13.591], [-10.749, 1.317, 13.597], [-7.38, 1.95, 13.592], [-4.025, 2.584, 13.612], [-0.636, 3.235, 13.604], [-13.485, -2.558, 13.561], [-10.122, -1.907, 13.576], [-6.762, -1.308, 13.567], [-3.407, -0.666, 13.554], [-0.004, 0.018, 13.58], [-13.391, 5.853, 10.628], [-10.012, 6.503, 10.628], [-6.633, 7.153, 10.628], [-3.254, 7.804, 10.628], [-16.77, 5.202, 10.628], [-12.765, 2.601, 10.628], [-9.386, 3.252, 10.628], [-6.007, 3.902, 10.628], [-2.628, 4.552, 10.628], [-16.144, 1.951, 10.628], [-12.139, -0.65, 10.628], [-8.76, 0.0, 10.628], [-5.381, 0.65, 10.628], [-2.002, 1.301, 10.628], [-15.518, -1.301, 10.628], [-14.768, 3.902, 8.888], [-11.389, 4.552, 8.888], [-8.009, 5.202, 8.888], [-4.63, 5.853, 8.888], [-1.252, 6.503, 8.888], [-14.142, 0.65, 8.888], [-10.763, 1.301, 8.888], [-7.384, 1.951, 8.888], [-4.005, 2.601, 8.888], [-0.626, 3.252, 8.888], [-13.516, -2.601, 8.888], [-10.137, -1.951, 8.888], [-6.758, -1.301, 8.888], [-3.379, -0.65, 8.888], [0.0, 0.0, 8.888], [-13.391, 5.853, 7.156], [-10.012, 6.503, 7.156], [-6.633, 7.153, 7.156], [-3.254, 7.804, 7.156], [-16.77, 5.202, 7.156], [-12.765, 2.601, 7.156], [-9.386, 3.252, 7.156], [-6.007, 3.902, 7.156], [-2.628, 4.552, 7.156], [-16.144, 1.951, 7.156], [-12.139, -0.65, 7.156], [-8.76, 0.0, 7.156], [-5.381, 0.65, 7.156], [-2.002, 1.301, 7.156], [-15.518, -1.301, 7.156]]}}], "notes_on_the_results": {"notes": ["the contact's top layer has distorted, by up to 0.10 Å, as in a charge density wave that fits this cell or by the sheet's pull, while the slab's bottom was held flat, so the barriers and the step in the vacuum level include any change that this makes in the contact", "in the slab's own method the sheet's conduction edge lies at +0.03 eV from the Fermi level, so with 0.1 eV of smearing electrons enter that band and hold the Fermi level there; the electron barrier uses HSE06's edge with its spin–orbit shift, which lies at +0.17 eV from that one"]}, "run_times": ["starting structure from the learned potential PET-MAD (132 atoms): 38 s on 16 vCPUs (AMD EPYC).", "r²SCAN+rVV10 relaxation in our DFT code (132 atoms): 2,364 s on 60 vCPUs (Intel Xeon).", "r²SCAN+rVV10 single point in our DFT code (132 atoms): 330 s on 60 vCPUs (Intel Xeon).", "r²SCAN+rVV10 single points on the whole and its two parts in our DFT code (132 atoms): 321 s on 60 vCPUs (AMD EPYC)."]}